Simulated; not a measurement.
{"series": "added X (20.6 per nm², or 2 for each (1×1) cell of the unreconstructed face), on bare NbN(100)", "what_changes": "the halogen X", "about": "These values are gathered from the members' own records, and the series may have further members that aren't given here. A pair of members is compared in the methods that have both. The methods disagree on it if two put it in opposite orders, each by more than any stated margin, and it's otherwise too close to tell if one is within that margin. Signs are counted likewise. A percentage is null where the mean size is within the margin. Agreement between methods doesn't show that they're right.", "quantities": [{"quantity": "the mean energy of 1/2 X₂(g) → X(surface), in eV", "methods_and_checks": ["r²SCAN+rVV10, on the lowest structures that a search on learned potentials and DFT's relaxations found. A mean or a change counts from the starting surface. RPBE and rev-vdW-DF2 are single points on the r²SCAN+rVV10 structures and lattice, and of those only rev-vdW-DF2 has dispersion. The cell keeps the untreated lattice, so a modified layer can be strained. Energies have no zero-point, thermal or spin–orbit terms, and none is a barrier. These values haven't been checked against measurements."], "members": [{"member": "F", "note": "Back bonds broken in the cell: 23. Added atoms that lie beneath a neighbour: 11. Atoms other than H, N, O, S and halogens that lie over 1.2 Å from the starting places that they best match: 8 Nb (up to 7.1 Å; 8 lifted by over 1.5 Å, and at most 6.7). With so many moved, another matching of the atoms could give far fewer broken and new bonds. New bonds among the surface's own atoms: 3 Nb–N. The added atoms have parted a group of 31 of its own atoms from the rest, so which atom came from where is unsure. Its own record lists a doubt.", "r²SCAN+rVV10": -4.25, "RPBE": -3.81, "rev-vdW-DF2": -3.93}, {"member": "Cl", "note": "Back bonds broken in the cell: 20. Added atoms that lie beneath a neighbour: 8. Atoms other than H, N, O, S and halogens that lie over 1.2 Å from the starting places that they best match: 8 Nb (up to 7.3 Å; 8 lifted by over 1.5 Å, and at most 6.9). With so many moved, another matching of the atoms could give far fewer broken and new bonds. The added atoms have parted a group of 32 of its own atoms from the rest, so which atom came from where is unsure. Its own record lists a doubt.", "r²SCAN+rVV10": -2.01, "RPBE": -1.43, "rev-vdW-DF2": -1.78}], "agreement": {"margin": 0.03, "all methods": {"on_each_member's_sign": {"agree": 2, "disagree": 0}, "on_each_pair's_order": {"agree": 1, "disagree": 0}}, "RPBE against r²SCAN+rVV10": {"on_each_member's_sign": {"agree": 2, "disagree": 0}, "on_each_pair's_order": {"agree": 1, "disagree": 0}, "mean_difference": 0.51, "mean_absolute_difference_as_percent_of_the_mean_size": 16.3, "mean_absolute_difference_in_changes_between_members_as_percent_of_their_mean_size": 6.2}, "rev-vdW-DF2 against r²SCAN+rVV10": {"on_each_member's_sign": {"agree": 2, "disagree": 0}, "on_each_pair's_order": {"agree": 1, "disagree": 0}, "mean_difference": 0.275, "mean_absolute_difference_as_percent_of_the_mean_size": 8.8, "mean_absolute_difference_in_changes_between_members_as_percent_of_their_mean_size": 4.0}}}, {"quantity": "the change of the work function, in eV", "methods_and_checks": ["r²SCAN+rVV10, on the lowest structures that a search on learned potentials and DFT's relaxations found. A mean or a change counts from the starting surface. RPBE and rev-vdW-DF2 are single points on the r²SCAN+rVV10 structures and lattice, and of those only rev-vdW-DF2 has dispersion. The cell keeps the untreated lattice, so a modified layer can be strained. Energies have no zero-point, thermal or spin–orbit terms, and none is a barrier. These values haven't been checked against measurements. A rebuilt layer's shift of levels depends on the structure that its search ended in, which all the methods share. In 76 such layers a second search moved it by a mean 22% (0.24 eV) in r²SCAN+rVV10, and by up to 2 eV, with a change of sign. It moved 78 plain overlayers' shifts by a mean 4%, and seven of those by 0.05 to 0.5 eV."], "members": [{"member": "F", "note": "Its own record lists a doubt.", "r²SCAN+rVV10": 2.17, "RPBE": 2.15, "rev-vdW-DF2": 1.97}, {"member": "Cl", "note": "Its own record lists a doubt.", "r²SCAN+rVV10": 2.61, "RPBE": 2.52, "rev-vdW-DF2": 2.24}], "agreement": {"margin": 0.03, "all methods": {"on_each_member's_sign": {"agree": 2, "disagree": 0}, "on_each_pair's_order": {"agree": 1, "disagree": 0}}, "RPBE against r²SCAN+rVV10": {"on_each_member's_sign": {"agree": 2, "disagree": 0}, "on_each_pair's_order": {"agree": 1, "disagree": 0}, "mean_difference": -0.055, "mean_absolute_difference_as_percent_of_the_mean_size": 2.3, "mean_absolute_difference_in_changes_between_members_as_percent_of_their_mean_size": 15.9}, "rev-vdW-DF2 against r²SCAN+rVV10": {"on_each_member's_sign": {"agree": 2, "disagree": 0}, "on_each_pair's_order": {"agree": 1, "disagree": 0}, "mean_difference": -0.285, "mean_absolute_difference_as_percent_of_the_mean_size": 11.9, "mean_absolute_difference_in_changes_between_members_as_percent_of_their_mean_size": 38.6}}}, {"quantity": "the energy to take off NbX₅(g), in eV", "methods_and_checks": ["r²SCAN+rVV10. Each value is one local removal from the lowest structure that a search found, with ligands from within 5 Å. What stays behind was only relaxed, so a value is an upper bound, and can jump by several eV between members with the atom that was within reach and how well its hole heals. All the methods share those structures, so their agreement doesn't make such a jump a trend in etching. None has been checked against a measurement. RPBE and rev-vdW-DF2 are single points on the r²SCAN+rVV10 structures and lattice, and of those only rev-vdW-DF2 has dispersion. The cell keeps the untreated lattice, so a modified layer can be strained. Energies have no zero-point, thermal or spin–orbit terms, and none is a barrier."], "members": [{"member": "F", "note": "Bonds cut: 4 Nb–F. It had 5 of its 5 ligands already. Its own record lists a doubt.", "r²SCAN+rVV10": 3.06, "RPBE": 0.93, "rev-vdW-DF2": 2.47}, {"member": "Cl", "note": "Bonds cut: 5 Nb–Cl and 1 Nb–N. It had 4 of its 5 ligands, but by the net change it left 1 of those behind, and took 2 from other atoms. Its own record lists a doubt.", "r²SCAN+rVV10": 2.54, "RPBE": -0.7, "rev-vdW-DF2": 2.41}], "agreement": {"margin": 0.03, "all methods": {"on_each_member's_sign": {"agree": 1, "disagree": 1}, "on_each_pair's_order": {"agree": 1, "disagree": 0}}, "RPBE against r²SCAN+rVV10": {"on_each_member's_sign": {"agree": 1, "disagree": 1}, "on_each_pair's_order": {"agree": 1, "disagree": 0}, "mean_difference": -2.69, "mean_absolute_difference_as_percent_of_the_mean_size": 95.9, "mean_absolute_difference_in_changes_between_members_as_percent_of_their_mean_size": 213.5}, "rev-vdW-DF2 against r²SCAN+rVV10": {"on_each_member's_sign": {"agree": 2, "disagree": 0}, "on_each_pair's_order": {"agree": 1, "disagree": 0}, "mean_difference": -0.36, "mean_absolute_difference_as_percent_of_the_mean_size": 12.9, "mean_absolute_difference_in_changes_between_members_as_percent_of_their_mean_size": 88.5}}}]}